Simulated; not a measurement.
{"material": "amorphous SiO₂/largely crystalline HfO₂ with an oxide layer of 75% Sc and 25% C", "family": "dipole layers between amorphous silica and largely crystalline hafnia", "design": {"dopant": "Sc", "codopant": "C", "share": 25}, "added_cations_1e14_per_cm2": {"C": 1.81, "Sc": 5.44}, "method": "Learned potentials made this structure. NEP89 quenched the two films, and PET-MAD relaxed them, and then, with every mass set to 25 u, melted the middle of the stack at 5000 K, held it at 3200 K for 4.5 ps, cooled it to 1400 K in 9 ps and then to 100 K, and relaxed it. r²SCAN at 500 eV (PAW, Γ point, dipole correction) then relaxed it for up to 12 steps, towards 0.12 eV/Å. Atoms tagged 0 stayed where the potentials put them, and those tagged 2 moved as one body. The undoped stacks' and crystalline oxides' values were calculated beforehand in the DFT code, with the same PAW files. A threshold shift is the vacuum step of a blank, which is the same stack with a layer of HfO₂, less this stack's. In trials with C alone, no chain of bonds joined the silica to the hafnia in 12 of 16 cells. The shift of such a cell is that of two separate faces with the oxide between them, and not of a bonded gate stack. About half of the carbon was free CO₂.", "check_against_measurements": "This method missed its check: for six elements, differences between mean shifts were 0.32 V off, where 0.25 was allowed and predicting no change gives 0.44. That supports a large change's direction, and not its size. The other quantities are unchecked. No measured shift was compared for C. Measured with Sc alone, in other stacks: −0.05 V for a whole film of its oxide, with fixed charge taken out (Adachi et al., ECS Transactions 11(4), 157, 2007).", "limits": "There is no silicon channel, gate metal or fixed charge, and the layer was put at the interface by hand. The potentials have no explicit long-range electrostatics. PET-MAD's energies favour large dipoles more than r²SCAN's do, so it probably exaggerates differences between layers. The slab's free faces can set its gap. The melt's height is fixed by an assumed volume for each oxide, which the added thickness mostly repeats.", "note": "This is one small glass. Its step scatters from glass to glass by 0.6 to 1.2 V, depending on the layer, so only the mean of many is a prediction. A state's shares are as the DFT code divides it among the atoms, and another division would give other shares.", "zero_of_the_shifts": "The blank only adds HfO₂ to HfO₂, which should shift nothing, yet its vacuum step lies 0.26 ± 0.05 V from that of the stack with no layer, for an unknown cause. So the zero of these shifts is unsure by about that much, and those from the blank were mostly more negative than the measured ones. This layer's mean shift is negative from the blank and positive from the stack with no layer, so the calculation doesn't show which way it moves a threshold.", "threshold_shift_of_all_cells_V": {"mean": -0.112, "standard_error": 0.085, "cells": 128, "mean_from_the_stack_with_no_layer": 0.152}, "r2SCAN": {"vacuum_step_hafnia_less_silica_eV": -1.799, "slab_gap_eV": 3.553, "highest_filled_state_shares": {"Si": 0.03, "O": 0.95, "Hf": 0.01, "Sc": 0.01, "C": 0.0}, "lowest_empty_state_shares": {"Si": 0.0, "O": 0.42, "Hf": 0.57, "Sc": 0.01, "C": 0.0}, "threshold_shift_V": 0.947, "largest_force_left_eV_per_angstrom": 0.064, "dopants": {"C": {"effective_coordination_number": 2.0, "oxygen_bond_angstrom": 1.161, "share_of_its_oxygens_on_Si": 0.0, "share_of_its_oxygens_on_Hf": 0.0}, "Sc": {"effective_coordination_number": 4.86, "oxygen_bond_angstrom": 2.077, "share_of_its_oxygens_on_Si": 0.26, "share_of_its_oxygens_on_Hf": 0.78}}, "Si_O_Si_bridges": 44, "oxygens_on_one_Si": 8, "O_O_bonds": 0}, "structure_from_the_learned_potentials": {"cell_angstrom": [10.5, 10.5, 29.0], "elements": "Si O Si O O O O O O Si O O O O Si Si O Si O Si O O O O Si O Si Si O O Si O O Si Si Si O O O Si O Si O O O Si Si Si Si O O O O O O O O O O O Si Si O O Si O O Si O O O O O O O Hf Hf O O Hf O O O Hf O O Hf O Hf O O Hf O Hf O O Hf Hf O O Hf O O Hf O O O O Hf Hf Hf O O O O O Hf O Hf O O O O O O O O Hf Hf O O O Hf Hf Hf O O O O O O Hf Hf O O Sc Sc O O C Sc C O O O Sc O Sc O O O O Sc O O", "tags": "000101000011010100011110011110011111011001010010000110010001110111100011112121111121212121212111112212112121222211122122222112111221221212221222111111111111111111111", "positions_angstrom": [[9.522, 5.212, 6.379], [1.116, 10.161, 7.59], [8.882, 2.516, 6.372], [1.554, 7.817, 13.001], [2.77, 6.05, 5.547], [8.204, 2.906, 12.423], [8.828, 3.955, 5.595], [6.67, 3.954, 8.945], [2.35, 8.626, 5.665], [1.227, 9.735, 6.0], [9.598, 8.049, 12.426], [9.179, 5.346, 12.496], [7.623, 1.512, 6.105], [4.207, 8.325, 9.956], [9.323, 7.994, 6.319], [3.362, 4.42, 9.129], [2.025, 3.406, 5.284], [4.542, 7.228, 8.83], [2.175, 1.933, 7.335], [1.578, 0.516, 12.756], [8.036, 0.818, 10.775], [0.89, 1.728, 9.638], [2.192, 1.808, 11.933], [5.944, 7.46, 8.011], [6.15, 8.318, 6.631], [4.342, 10.468, 11.539], [6.601, 7.582, 14.3], [9.612, 7.785, 9.479], [3.137, 0.227, 9.179], [8.635, 5.38, 7.747], [1.447, 2.0, 5.878], [6.046, 9.948, 9.701], [6.025, 2.411, 10.885], [8.631, 6.819, 12.027], [9.275, 3.954, 11.71], [1.418, 2.736, 10.835], [1.71, 0.561, 5.157], [4.216, 3.077, 9.28], [7.27, 7.028, 12.898], [3.375, 7.465, 6.115], [9.518, 6.581, 5.537], [7.183, 1.749, 11.768], [7.717, 8.217, 6.211], [4.253, 5.745, 9.464], [3.365, 7.484, 7.74], [2.111, 4.739, 6.26], [0.601, 8.382, 11.832], [8.258, 4.146, 8.722], [6.875, 0.624, 7.272], [3.033, 4.495, 7.556], [9.944, 7.774, 7.825], [6.592, 1.18, 13.142], [0.232, 3.318, 11.763], [5.924, 9.937, 6.724], [8.842, 2.826, 7.97], [8.763, 9.068, 9.958], [4.935, 7.755, 5.66], [0.576, 4.932, 6.759], [10.242, 9.147, 5.631], [0.939, 9.969, 11.672], [7.654, 10.174, 9.675], [5.746, 2.707, 9.323], [5.98, 1.523, 8.264], [8.664, 6.706, 10.36], [4.357, 9.953, 10.044], [8.923, 4.1, 10.164], [3.102, 8.104, 15.885], [1.67, 0.915, 8.487], [10.326, 1.927, 6.0], [8.086, 10.448, 8.117], [2.132, 4.048, 10.154], [0.544, 7.797, 10.283], [5.926, 9.034, 14.039], [8.435, 0.487, 15.454], [1.496, 4.66, 23.838], [1.603, 8.672, 14.841], [8.502, 6.105, 22.308], [2.698, 10.273, 13.693], [2.136, 3.371, 19.09], [6.746, 10.472, 19.371], [4.331, 5.097, 12.383], [6.484, 0.867, 17.693], [6.745, 2.27, 21.832], [10.203, 1.948, 19.608], [1.49, 2.217, 23.776], [6.426, 6.544, 17.752], [3.245, 3.513, 23.415], [9.966, 1.695, 17.667], [6.746, 3.52, 23.419], [8.261, 6.016, 20.193], [5.0, 9.911, 23.835], [10.345, 1.088, 15.728], [10.243, 7.512, 21.818], [3.234, 1.678, 19.466], [8.448, 0.949, 20.141], [1.548, 5.86, 20.131], [9.072, 7.518, 16.974], [4.678, 6.861, 16.758], [6.75, 10.239, 22.022], [8.502, 9.917, 23.833], [3.561, 10.267, 16.778], [3.25, 4.984, 22.023], [4.639, 3.34, 19.554], [6.752, 7.306, 19.484], [10.246, 10.239, 22.011], [9.698, 3.804, 19.246], [3.244, 2.262, 21.827], [10.16, 7.609, 18.619], [5.0, 0.854, 22.313], [10.25, 8.766, 23.401], [1.497, 0.851, 22.3], [10.238, 2.266, 21.821], [5.154, 8.923, 17.043], [1.402, 1.022, 20.2], [7.746, 8.825, 18.532], [8.498, 2.224, 23.784], [5.0, 6.102, 22.312], [3.79, 1.701, 17.522], [3.251, 8.765, 23.405], [6.76, 7.518, 21.826], [3.253, 7.511, 21.822], [3.252, 10.235, 22.014], [4.994, 4.663, 23.843], [3.094, 10.099, 18.765], [1.806, 2.74, 15.626], [1.499, 7.469, 23.771], [5.097, 0.92, 20.229], [3.329, 4.99, 19.168], [10.165, 5.821, 19.38], [8.509, 7.474, 23.783], [6.749, 4.99, 22.029], [4.94, 0.534, 15.438], [8.497, 0.858, 22.306], [1.499, 6.097, 22.304], [6.371, 3.882, 20.206], [4.992, 2.22, 23.789], [9.534, 2.921, 15.372], [5.005, 7.47, 23.781], [8.499, 4.668, 23.84], [10.248, 4.984, 22.019], [5.27, 5.708, 20.2], [6.755, 8.767, 23.411], [10.245, 3.514, 23.411], [1.5, 9.911, 23.826], [3.494, 7.019, 18.572], [7.809, 2.23, 14.572], [4.797, 0.022, 13.421], [5.464, 8.8, 19.906], [4.725, 3.464, 13.981], [1.798, 3.869, 15.352], [8.753, 3.59, 17.203], [4.536, 4.296, 13.187], [1.568, 10.385, 16.132], [10.453, 8.069, 15.737], [6.968, 3.22, 15.989], [5.485, 2.865, 17.267], [9.346, 5.549, 17.333], [6.59, 9.952, 16.029], [4.193, 4.838, 17.326], [0.382, 0.872, 13.789], [1.812, 4.991, 15.092], [7.629, 8.018, 15.529], [3.507, 8.512, 19.825], [5.525, 6.558, 14.94], [7.105, 3.516, 18.507]]}, "structure_after_r2SCAN": {"cell_angstrom": [10.5, 10.5, 29.0], "elements": "Si O Si O O O O O O Si O O O O Si Si O Si O Si O O O O Si O Si Si O O Si O O Si Si Si O O O Si O Si O O O Si Si Si Si O O O O O O O O O O O Si Si O O Si O O Si O O O O O O O Hf Hf O O Hf O O O Hf O O Hf O Hf O O Hf O Hf O O Hf Hf O O Hf O O Hf O O O O Hf Hf Hf O O O O O Hf O Hf O O O O O O O O Hf Hf O O O Hf Hf Hf O O O O O O Hf Hf O O Sc Sc O O C Sc C O O O Sc O Sc O O O O Sc O O", "tags": "000101000011010100011110011110011111011001010010000110010001110111100011112121111121212121212111112212112121222211122122222112111221221212221222111111111111111111111", "positions_angstrom": [[9.522, 5.212, 6.379], [1.116, 10.161, 7.59], [8.882, 2.516, 6.372], [1.762, 7.732, 12.848], [2.77, 6.05, 5.547], [8.254, 2.899, 12.376], [8.828, 3.955, 5.595], [6.67, 3.954, 8.945], [2.35, 8.626, 5.665], [1.227, 9.735, 6.0], [9.783, 8.0, 12.368], [9.322, 5.322, 12.469], [7.623, 1.512, 6.105], [4.208, 8.327, 9.957], [9.323, 7.994, 6.319], [3.369, 4.424, 9.125], [2.025, 3.406, 5.284], [4.542, 7.228, 8.83], [2.175, 1.933, 7.335], [1.742, 0.456, 12.661], [8.07, 0.812, 10.725], [0.899, 1.719, 9.641], [2.301, 1.795, 11.88], [5.944, 7.46, 8.011], [6.15, 8.318, 6.631], [4.415, 10.526, 11.474], [6.742, 7.499, 14.17], [9.672, 7.784, 9.457], [3.152, 0.227, 9.149], [8.635, 5.38, 7.747], [1.447, 2.0, 5.878], [6.07, 9.912, 9.666], [6.051, 2.415, 10.879], [8.794, 6.788, 11.969], [9.35, 3.929, 11.682], [1.47, 2.717, 10.822], [1.71, 0.561, 5.157], [4.22, 3.081, 9.283], [7.402, 6.996, 12.761], [3.375, 7.465, 6.115], [9.518, 6.581, 5.537], [7.231, 1.747, 11.718], [7.717, 8.217, 6.211], [4.26, 5.747, 9.462], [3.365, 7.484, 7.74], [2.111, 4.739, 6.26], [0.773, 8.328, 11.731], [8.258, 4.146, 8.722], [6.875, 0.624, 7.272], [3.033, 4.495, 7.556], [9.944, 7.774, 7.825], [6.697, 1.128, 13.089], [0.282, 3.252, 11.769], [5.924, 9.937, 6.724], [8.842, 2.826, 7.97], [8.781, 9.034, 9.958], [4.935, 7.755, 5.66], [0.576, 4.932, 6.759], [10.242, 9.147, 5.631], [1.123, 9.912, 11.569], [7.674, 10.14, 9.662], [5.747, 2.708, 9.319], [5.98, 1.523, 8.264], [8.792, 6.662, 10.317], [4.377, 9.956, 10.003], [8.959, 4.081, 10.15], [3.279, 7.946, 15.746], [1.67, 0.915, 8.487], [10.326, 1.927, 6.0], [8.086, 10.448, 8.117], [2.136, 4.052, 10.145], [0.64, 7.788, 10.181], [6.06, 8.948, 13.924], [8.615, 0.358, 15.337], [1.765, 4.512, 23.662], [1.808, 8.561, 14.701], [8.77, 5.957, 22.132], [2.856, 10.199, 13.6], [2.344, 3.221, 18.961], [7.016, 10.335, 19.211], [4.363, 5.016, 12.326], [6.707, 0.731, 17.553], [7.013, 2.122, 21.656], [10.488, 1.855, 19.452], [1.758, 2.069, 23.599], [6.636, 6.418, 17.573], [3.514, 3.365, 23.238], [10.176, 1.577, 17.535], [7.015, 3.372, 23.243], [8.526, 5.914, 20.017], [5.268, 9.763, 23.659], [10.524, 0.932, 15.624], [10.512, 7.364, 21.641], [3.477, 1.531, 19.322], [8.721, 0.826, 19.973], [1.792, 5.734, 19.957], [9.274, 7.398, 16.8], [4.868, 6.732, 16.613], [7.018, 10.092, 21.845], [8.771, 9.769, 23.656], [3.754, 10.141, 16.65], [3.518, 4.836, 21.847], [4.863, 3.2, 19.403], [6.992, 7.16, 19.303], [10.515, 10.091, 21.835], [9.925, 3.697, 19.086], [3.513, 2.114, 21.651], [10.39, 7.506, 18.426], [5.268, 0.706, 22.136], [10.518, 8.618, 23.225], [1.766, 0.703, 22.124], [10.507, 2.118, 21.645], [5.334, 8.793, 16.893], [1.656, 0.866, 20.042], [7.973, 8.689, 18.336], [8.766, 2.076, 23.608], [5.268, 5.954, 22.135], [3.998, 1.575, 17.387], [3.52, 8.617, 23.229], [7.028, 7.37, 21.65], [3.522, 7.363, 21.646], [3.52, 10.088, 21.838], [5.262, 4.515, 23.667], [3.338, 9.966, 18.63], [1.989, 2.608, 15.544], [1.768, 7.321, 23.594], [5.366, 0.789, 20.061], [3.557, 4.845, 19.021], [10.409, 5.723, 19.187], [8.778, 7.326, 23.607], [7.017, 4.842, 21.853], [5.129, 0.45, 15.34], [8.766, 0.71, 22.13], [1.767, 5.949, 22.128], [6.599, 3.711, 20.05], [5.261, 2.072, 23.612], [9.739, 2.782, 15.253], [5.273, 7.322, 23.605], [8.767, 4.52, 23.663], [10.517, 4.836, 21.842], [5.533, 5.56, 20.029], [7.023, 8.619, 23.235], [10.514, 3.366, 23.234], [1.769, 9.763, 23.649], [3.735, 6.879, 18.441], [8.008, 2.12, 14.466], [4.941, -0.039, 13.342], [5.729, 8.66, 19.754], [4.634, 3.397, 13.971], [1.965, 3.742, 15.275], [8.984, 3.472, 17.073], [4.506, 4.22, 13.152], [1.756, 10.252, 16.011], [10.629, 7.977, 15.557], [7.162, 3.118, 15.854], [5.685, 2.732, 17.115], [9.581, 5.431, 17.161], [6.788, 9.836, 15.892], [4.392, 4.689, 17.18], [0.532, 0.765, 13.686], [1.962, 4.866, 15.01], [7.788, 7.918, 15.384], [3.769, 8.382, 19.686], [5.684, 6.446, 14.781], [7.322, 3.384, 18.356]]}, "run_times": ["melt and quench of 2 cells with the learned potential PET-MAD, 64 runs (165 atoms): 2,082 to 5,912 s each on 4 vCPUs (AMD EPYC, Intel Xeon).", "r²SCAN relaxation, 128 runs (165 atoms): 123 to 1,053 s each on 16 vCPUs (AMD EPYC, Intel Xeon).", "HSE06 single point, 4 runs (165 atoms): 531 to 640 s each on 16 vCPUs (AMD EPYC, Intel Xeon)."]}